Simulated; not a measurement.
{"series": "Adatoms on Ru(0001) with a quarter monolayer of I", "what_changes": "the adatom", "about": "These values are gathered from the members' own records, and the series may have further members that aren't given here. A pair of members is compared in the methods that have both. The methods disagree on it if two put it in opposite orders, each by more than any stated margin, and it's otherwise too close to tell if one is within that margin. Signs are counted likewise. A percentage is null where the mean size is within the margin. Agreement between methods doesn't show that they're right.", "quantities": [{"quantity": "barrier for hopping, in the easiest direction, in eV", "methods_and_checks": ["Plane-wave PAW in the DFT code. Sites and paths were searched on a learned potential that was corrected to each member's first method, and were converged in every semilocal one, while any hybrid's values are single points. A barrier for hopping is the highest saddle on the lowest route that was found from the adatom's lowest site to a copy of it, less that site's energy. On flat faces, mostly of metals, r²SCAN+rVV10's barriers have a median error of 26% against 87 measurements, which misses our mark of 20%. No strained, capped, alloyed or partly covered metal was among them."], "members": [{"member": "Co", "note": "Its own record lists a doubt. In r²SCAN+rVV10, PBEsol and RPBE its slab has a lower, reconstructed top layer, from which any adsorption energy counts.", "r²SCAN+rVV10": 0.277, "PBEsol": 0.349, "RPBE": 0.267}, {"member": "Cu", "note": "Its own record lists a doubt. In r²SCAN+rVV10, PBEsol and RPBE its slab has a lower, reconstructed top layer, from which any adsorption energy counts."}, {"member": "Mo", "note": "Its own record lists a doubt. In r²SCAN+rVV10, PBEsol and RPBE its slab has a lower, reconstructed top layer, from which any adsorption energy counts.", "r²SCAN+rVV10": 0.562, "PBEsol": 0.543, "RPBE": 0.518}, {"member": "Ru", "note": "Its own record lists a doubt. In r²SCAN+rVV10, PBEsol and RPBE its slab has a lower, reconstructed top layer, from which any adsorption energy counts.", "r²SCAN+rVV10": 0.465, "PBEsol": 0.426, "RPBE": 0.437}]}, {"quantity": "adsorption energy, in eV", "methods_and_checks": ["Plane-wave PAW in the DFT code. Sites and paths were searched on a learned potential that was corrected to each member's first method, and were converged in every semilocal one, while any hybrid's values are single points. An adsorption energy is from the clean slab and the free atom, and is negative where the atom binds. Against 26 measured adsorption energies of metal atoms, nearly all on metals, r²SCAN+rVV10's median error is 26% (0.53 eV; always guessing the measured median gives 15%), and it binds too strongly in 21. That misses our mark of 10%."], "members": [{"member": "Co", "note": "Its own record lists a doubt. In r²SCAN+rVV10, PBEsol and RPBE its slab has a lower, reconstructed top layer, from which any adsorption energy counts.", "r²SCAN+rVV10": -3.765, "PBEsol": -4.389, "RPBE": -3.143}, {"member": "Cu", "note": "Its own record lists a doubt. In r²SCAN+rVV10, PBEsol and RPBE its slab has a lower, reconstructed top layer, from which any adsorption energy counts.", "r²SCAN+rVV10": -3.411, "PBEsol": -3.366, "RPBE": -2.507}, {"member": "Mo", "note": "Its own record lists a doubt. In r²SCAN+rVV10, PBEsol and RPBE its slab has a lower, reconstructed top layer, from which any adsorption energy counts.", "r²SCAN+rVV10": -4.463, "PBEsol": -5.482, "RPBE": -4.181}, {"member": "Ru", "note": "Its own record lists a doubt. In r²SCAN+rVV10, PBEsol and RPBE its slab has a lower, reconstructed top layer, from which any adsorption energy counts.", "r²SCAN+rVV10": -4.765, "PBEsol": -5.645, "RPBE": -4.187}, {"member": "W", "note": "Its own record lists a doubt, and the adatom is only metastable on the surface. A rearranged structure has an adsorption energy of -6.33 eV in r²SCAN+rVV10. In r²SCAN+rVV10, PBEsol and RPBE its slab has a lower, reconstructed top layer, from which any adsorption energy counts.", "r²SCAN+rVV10": -6.195, "PBEsol": -6.986, "RPBE": -5.645}], "agreement": {"margin": 0.02, "all methods": {"on_each_member's_sign": {"agree": 5, "disagree": 0}, "on_each_pair's_order": {"agree": 9, "disagree": 0, "too_close_to_tell": 1}}, "PBEsol against r²SCAN+rVV10": {"on_each_member's_sign": {"agree": 5, "disagree": 0}, "on_each_pair's_order": {"agree": 10, "disagree": 0}, "mean_difference": -0.654, "mean_absolute_difference_as_percent_of_the_mean_size": 14.9, "mean_absolute_difference_in_changes_between_members_as_percent_of_their_mean_size": 36.3}, "RPBE against r²SCAN+rVV10": {"on_each_member's_sign": {"agree": 5, "disagree": 0}, "on_each_pair's_order": {"agree": 9, "disagree": 0, "too_close_to_tell": 1}, "mean_difference": 0.587, "mean_absolute_difference_as_percent_of_the_mean_size": 13.0, "mean_absolute_difference_in_changes_between_members_as_percent_of_their_mean_size": 20.0}}}]}